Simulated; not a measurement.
{"formula": "LiZnNbO4", "space_group": "P4_322", "property": "relaxed structure and ground state", "method": {"name": "revPBE", "program": "dft", "in_general": "The crystal is relaxed with density functional theory in a plane-wave PAW code, using revPBE, a GGA functional, with spin. DFT starts from a learned potential's guess (PET-MAD or PET-OMat) where that lies near the starting structure, and from the starting structure too where the guess goes far. A few collinear magnetic orders are tried wherever a moment survives, and the relaxation keeps the starting symmetry unless such an order lowers it. All this is at 0 K, for perfectly ordered crystals, without zero-point energy, spin–orbit coupling, a Hubbard U or long-range dispersion forces."}, "values": {"volume_Å3_per_atom": 11.68, "density_g_per_cm3": 4.65, "formation_energy_eV_per_atom": -2.114, "band_gap_eV": 2.91, "least_direct_gap_eV": 3.0, "magnetic_order": "none"}, "structure": {"cell": {"a": 6.187, "c": 8.544}, "sites": [["Li", "4a", 0, 0.2195, 0], ["Zn", "4c", 0.2595, 0.2595, 0.625], ["Nb", "4b", 0.5, 0.2148, 0], ["O", "8d", 0.0199, 0.2663, 0.2551], ["O", "8d", 0.2671, 0.4837, 0.0188]], "relaxed_in": "revPBE", "starting_structure": "a measured one from the Crystallography Open Database", "before_relaxation": {"space_group": "P4_322", "cell": {"a": 6.08, "c": 8.399}, "sites": [["Li", "4a", 0, 0.2254, 0], ["Zn", "4c", 0.2619, 0.2619, 0.625], ["Nb", "4b", 0.5, 0.2156, 0], ["O", "8d", 0.0186, 0.2637, 0.2549], ["O", "8d", 0.2679, 0.4794, 0.0172]]}}, "measured": ["Measured at an unlisted temperature: a = 6.080 Å and c = 8.399 Å (Marin et al., Journal of Solid State Chemistry 113, 413, 1994; COD 1544336). The relaxed volume is 5.3% larger. In the measured cell, the relaxed fractional coordinates put every atom within 0.04 Å of its measured place."], "notes_on_the_results": {"notes": ["Relaxed LiZnNbO₄: space group P4_322, 28 atoms in the primitive cell, 11.68 Å³ per atom, 4.65 g/cm³", "Neighbours: Li has 6 O (2 at 2.06, 2 at 2.20 and 2 at 2.33 Å) [LiO₆ octahedron, uneven bonds, angles 78 to 106°]. Zn has 4 O at 2.01 Å [ZnO₄ tetrahedron]. Nb has 6 O (2 at 1.88, 2 at 2.00 and 2 at 2.21 Å) [NbO₆ octahedron, uneven bonds, angles 77 to 100°]. O1 has 1 Nb at 1.88 Å, 1 Zn at 2.01 Å and 2 Li at 2.06 and 2.20 Å. O2 has 2 Nb at 2.00 and 2.21 Å, 1 Zn at 2.01 Å and 1 Li at 2.33 Å. The shortest Li–Li distance is 2.87 Å, Li–Nb 3.06 Å, Nb–Nb 3.28 Å, Zn–Nb 3.46 Å, Li–Zn 3.54 Å and Zn–Zn 3.66 Å.", "Formation energy: −2.114 eV per atom, from bcc Li (space group Im-3m), hcp Zn (space group P6_3/mmc), bcc Nb (space group Im-3m) and O₂ molecules.", "Magnetism: no moments survive from a start with parallel spins.", "Band gap (revPBE): 2.91 eV, indirect, from M to Γ. The least direct gap is 3.00 eV, at Γ."]}, "run_times": {"this_calculation": ["The learned potential PET-MAD, first guess at the structure, which DFT may not use (28 atoms): 12 s on 4 vCPUs (Intel Xeon).", "revPBE single point, 2 runs (28 atoms): 16 s (108 k-points) and 21 s (36 k-points, spin-polarised) on 4 vCPUs.", "revPBE relaxation (28 atoms, 36 k-points, 8 steps): 17 s on 4 vCPUs (AMD EPYC).", "revPBE single point with band energies (28 atoms, 36 k-points, bands at 42 k-points): 12 s on 16 vCPUs (Intel Xeon).", "revPBE single point with band energies, 2 runs (28 atoms, 36 k-points): 10 s (bands at 13 k-points) and 10 s (bands at 7 k-points) on 4 vCPUs (AMD EPYC).", "Together these used 8.9 vCPU-minutes."]}}